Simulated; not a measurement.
{"formula": "CsSb2F7", "space_group": "C2/c", "property": "Bader charges", "method": {"name": "r²SCAN, with Bader's analysis of the density", "program": "our DFT code", "known_error": "In our tests on over 100 crystals, our DFT code's and VASP's mean charges of an element differed by 0.01 e in the median, and by about 0.3 e at most, in perchlorates, where our DFT code's match a calculation with all the electrons."}, "notes": ["A Bader charge is not an oxidation state: in a salt it's usually smaller, and in an alloy it also counts how the atoms share the space.", "Our own script averages the atoms' charges, and gives any maximum of the density on a bond between two like atoms of a non-metal or metalloid to those atoms.", "The values leave out spin–orbit coupling.", "The remaining notes are on the crystal's structure and ground state.", "The gap of a halide in r²SCAN is typically 25 to 35% too narrow, by our tests."], "structure": {"cell": {"a": 19.306, "b": 6.877, "c": 5.516, "beta": 90.44}, "sites": [["Cs", "4c", 0.25, 0.25, 0], ["Sb", "8f", 0.0814, 0.2324, 0.5332], ["F", "4e", 0, 0.9203, 0.25], ["F", "8f", 0.0814, 0.3799, 0.8369], ["F", "8f", 0.1316, 0.0198, 0.6961], ["F", "8f", 0.1777, 0.3317, 0.4955]], "relaxed_in": "r²SCAN", "starting_structure": "a measured one from the Crystallography Open Database"}, "values": {"mean_charges_e": {"Cs": 0.95, "Sb": 2.23, "F": -0.77}, "mean_basin_volumes_Å3": {"Cs": 35.0, "Sb": 19.7, "F": 15.5}}, "ground_state": {"method": "r²SCAN", "program": "our DFT code", "energy_above_hull_meV_per_atom": 0, "magnetic_order": "none"}, "run_times": {"this_property": ["Our DFT code, r²SCAN single point with Bader charges (20 atoms, 120 k-points): 12 s on 16 vCPUs (AMD EPYC)."]}}